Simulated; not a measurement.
{"formula": "Rb4AuH3", "space_group": "Pmmm", "property": "orbital make-up of the electronic states", "method": {"name": "r²SCAN+rVV10, with Löwdin's projections of the states", "program": "our DFT code", "known_error": "In our tests on 61 crystals, our DFT code and VASP agreed within 0.05 eV on a centre and 1 point on a share nine times in ten, but another choice of orbitals often changes a share by 10 to 60% of itself, and typically moves a centre by 0.1 eV, or by 0.3 for an early metal's d and 0.7 for a metal's p."}, "notes": ["Our DFT code projects the states on free atoms' orbitals, made orthogonal by Löwdin's method, and our own script averages over energy, so counts and shares are approximate.", "A shell's centre is the mean energy of the middle 80% of its filled states, over all its element's atoms, and its marks are the means around their 10% and 90% points. Its count includes its share of the bonds, so a formally empty shell has one too.", "Energies are from the valence-band top, and states are counted down to −12 eV, or −17 for Rb 4p. A shell may have gaps between its marks, so its centre is a mean and needn't be a level. Weight in a distant band can pull a mark far out, and the centre too.", "The shares of the highest filled and the lowest empty state are means over any states that are degenerate with them. Those within 0.3 eV can differ, since a flatter band nearby can outweigh that state.", "These states are calculated without spin–orbit coupling, which would split Au 5d and Rb 4p.", "The remaining notes are on the crystal's structure and ground state.", "The gap in r²SCAN+rVV10 is typically 20 to 30% too narrow, by our tests.", "With spin–orbit coupling a gap in r²SCAN+rVV10 is usually too narrow, so it needn't be nearer the real one than the gap without."], "caution": "Some of these results are doubtful; see the notes after them.", "structure": {"cell": {"a": 4.311, "b": 6.395, "c": 8.932}, "sites": [["Rb", "1a", 0, 0, 0], ["Rb", "1c", 0, 0, 0.5], ["Rb", "2t", 0.5, 0.5, 0.284], ["Au", "1e", 0, 0.5, 0], ["H", "1g", 0, 0.5, 0.5], ["H", "2s", 0.5, 0, 0.263]], "relaxed_in": "r²SCAN+rVV10", "starting_structure": "a calculated one from the Alexandria database"}, "values": {"filled_shells": {"Rb 4p": {"electrons_per_atom": 6.0, "centre_eV": -10.66, "lower_mark_eV": -10.9, "upper_mark_eV": -10.5}, "Au 5d": {"electrons_per_atom": 10.0, "centre_eV": -2.25, "lower_mark_eV": -2.3, "upper_mark_eV": -2.1}, "H 1s": {"electrons_per_atom": 1.6, "centre_eV": -0.48, "lower_mark_eV": -1.0, "upper_mark_eV": -0.2}}, "shares_within_0.3_eV_of_the_valence_band_top_percent": {"H 1s": 86, "the rest": 14}, "shares_within_0.3_eV_of_the_conduction_band_bottom_percent": {"H 1s": 2, "the rest": 98}, "shares_of_the_highest_filled_state_percent": {"H 1s": 95, "the rest": 5}, "shares_of_the_lowest_empty_state_percent": {"the rest": 100}}, "ground_state": {"method": "r²SCAN+rVV10", "program": "our DFT code", "energy_above_hull_meV_per_atom": 63, "magnetic_order": "none"}, "notes_on_the_results": {"notes": ["The highest energy at which Rb 4p holds most of the states is −10.44 eV, and the next band begins 8.00 eV above that.", "The rest of the states lies in shells that aren't named, such as most elements' outer s, or in no orbital, as between the atoms. At the conduction-band bottom it is so large that the named shells are a poor description. Most metals' empty p shells aren't projected on, so their neighbours' counts and shares take in part of that weight."]}, "run_times": {"this_property": ["Our DFT code, r²SCAN+rVV10 single point with density of states (8 atoms, 72 k-points, 819-point k-mesh for the density of states): 9 s on 16 vCPUs (AMD EPYC)."]}}